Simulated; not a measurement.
{"material": "amorphous Hf₈₄Ti₁₆ oxide", "nominal_atomic_percent": {"Hf": 28.0, "O": 66.67, "Ti": 5.33}, "how_its_cells_were_made": "The learned potential PET-MAD-S 1.6 cooled 6 melts of about 100 atoms (starting temperature 4100 to 4500 K) at 90 to 98 K/ps, with its pressure corrected to DFT's, to 45% of their starting temperature, and then to 300 K in a few ps. VASP, in r²SCAN+rVV10 without spin, then relaxed each glass's atoms and volume at 0 K. Springs kept the hot anions from pairing. So fast a quench leaves more disorder than a real glass has, and the composition may really crystallise or unmix.", "cell": "Number 2 of 6. One cell's values scatter about the glass's.", "atoms_in_the_cell": {"Hf": 28, "O": 68, "Ti": 6}, "structure": {"method": "A learned potential's quench, last relaxed in r²SCAN+rVV10 by our DFT code.", "cubic_cell_side_angstrom": 10.714, "positions_angstrom": {"Hf": [[6.17, 10.45, 4.31], [0.36, 1.53, 7.84], [8.51, 5.03, 4.63], [0.14, 10.38, 0.48], [1.78, 7.14, 3.92], [2.86, 10.44, 8.95], [3.5, 1.04, 5.82], [8.22, 1.35, 9.08], [4.2, 8.26, 6.67], [3.37, 3.3, 7.96], [9.04, 8.37, 3.11], [6.63, 5.45, 8.38], [0.42, 4.23, 9.63], [2.36, 2.36, 0.89], [4.49, 5.61, 1.86], [3.57, 6.24, 9.07], [8.08, 9.69, 6.81], [0.78, 7.75, 8.91], [6.44, 2.5, 6.44], [9.46, 1.85, 4.38], [5.13, 2.52, 2.83], [8.02, 8.6, 10.02], [6.09, 3.38, 10.66], [0.98, 3.97, 5.62], [7.91, 0.85, 1.69], [4.21, 4.97, 5.37], [8.18, 5.68, 0.81], [5.23, 10.53, 0.35]], "O": [[0.4, 2.79, 0.42], [5.25, 1.88, 4.77], [8.05, 3.04, 5.19], [1.81, 9.0, 10.48], [5.2, 6.93, 7.93], [10.1, 6.04, 8.74], [8.31, 7.93, 7.75], [10.36, 3.72, 4.05], [4.41, 4.33, 3.48], [1.08, 3.63, 7.65], [7.69, 4.37, 9.95], [5.47, 7.03, 2.79], [3.13, 5.23, 7.33], [2.16, 5.4, 4.8], [4.39, 6.96, 5.14], [10.13, 5.02, 0.56], [2.41, 1.43, 7.66], [6.43, 5.39, 4.68], [1.05, 10.04, 7.58], [3.38, 1.57, 2.69], [2.97, 3.12, 5.76], [7.08, 9.72, 0.67], [7.23, 6.8, 9.86], [0.18, 1.99, 5.82], [3.81, 10.16, 7.07], [1.6, 3.76, 2.28], [3.66, 1.07, 10.38], [6.13, 8.77, 5.83], [10.21, 5.36, 5.88], [5.84, 0.55, 2.35], [2.71, 6.63, 2.22], [9.29, 0.53, 7.53], [1.05, 0.68, 9.67], [3.95, 9.59, 1.68], [6.25, 5.12, 1.11], [9.67, 9.64, 5.34], [8.61, 7.58, 1.29], [7.09, 8.89, 3.48], [7.93, 5.36, 6.93], [10.62, 7.25, 3.61], [4.51, 9.46, 9.63], [5.44, 4.25, 6.78], [6.9, 2.76, 1.83], [1.63, 6.12, 9.72], [1.82, 8.89, 2.63], [4.14, 10.28, 4.38], [8.25, 7.08, 4.7], [9.17, 0.72, 0.03], [9.82, 2.7, 8.9], [0.16, 7.77, 6.96], [2.23, 8.35, 5.48], [10.04, 8.81, 9.94], [7.04, 2.73, 8.29], [6.93, 0.48, 6.12], [1.74, 0.15, 4.77], [7.46, 10.12, 8.73], [1.49, 0.57, 1.66], [8.68, 4.98, 2.65], [7.94, 0.68, 3.74], [4.05, 6.91, 0.22], [4.31, 3.43, 1.08], [6.59, 1.38, 10.51], [9.63, 10.02, 2.13], [9.54, 2.1, 2.38], [2.76, 7.96, 8.21], [4.72, 1.86, 7.33], [4.92, 4.5, 9.28], [2.42, 3.56, 9.8]], "Ti": [[2.61, 10.55, 3.11], [0.73, 9.39, 5.96], [9.42, 6.51, 7.15], [10.54, 3.75, 1.98], [6.29, 7.23, 4.39], [2.93, 8.23, 1.12]]}}, "density": {"method": "The volume that VASP's r²SCAN+rVV10 gave after the learned potential's quench.", "known_error": "It was 4% from the measured density (root mean square) in 45 oxide glasses and dense films.", "g_per_cm3": 8.61}, "thermal_conductivity": {"method": "Calculated by the harmonic theory of Allen and Feldman, in r²SCAN+rVV10 without spin, by our plane-wave PAW DFT code. That relaxed the cell's atoms again at its volume, to 0.003 eV/Å, and found its force constants by perturbation theory, at 500 eV and Γ. They were interpolated to 4×4×4 wavevectors, with the long-ranged forces of the Born charges. A mode's diffusivity sums its couplings to the others by the heat flux, and we gave that sum's delta function a Gaussian's standard deviation of 1.1 meV, which is four spacings of the lower half of the modes. The modes have Bose–Einstein statistics, and the structure is frozen at every temperature. Anharmonicity, the long free paths of sound waves, any electrons' heat and a film's interfaces are left out.", "known_error": "It usually reads low, and it failed its check on films. For about 55 bulk oxide glasses at room temperature, it gave a median 0.8 of the measured value, and 0.65 to 1.1 for eight in ten. About a quarter of those were measured as diffusivities, which we multiplied by our own heat capacities. For 19 oxide and nitride films the median was 0.8 too, but that range was 0.5 to 1.6, and it predicted the changes between one laboratory's films no better than assuming none. In–Zn and In–Ga–Zn oxides read 0.45 to 0.75, and no oxide of Hf or Zr could be checked. Other temperatures are nearly unchecked, and the cold values can be much lower still, as Si₃N₄'s was at 100 K.", "at_300_k_w_per_m_k": 0.831, "along_x_y_and_z_at_300_k_w_per_m_k": [0.871, 0.807, 0.815], "by_temperature_w_per_m_k": {"100 K": 0.391, "150 K": 0.549, "200 K": 0.672, "250 K": 0.764, "300 K": 0.831, "400 K": 0.916, "500 K": 0.963, "600 K": 0.992}}, "dielectric_response": {"method": "Perturbation theory in r²SCAN+rVV10 by our DFT code, on a shifted 2×2×2 mesh, with the ions' part from the harmonic modes at Γ. One soft mode can dominate that part in a cell.", "known_error": "These weren't themselves checked against measurements. In 356 oxide cells both constants were a median 2% above those of a method in VASP, whose static constant erred by about 25% against measured oxides. That one was 1.6 to 1.8 times too high for five of nine films with much La or Zr, and only 0.4 to 0.6 of the four highest measured constants, those of Nb₂O₅, SrTa₂O₆, LaLuO₃ and a bismuth borate.", "electronic_dielectric_constant": 4.57, "static_dielectric_constant": 20.5, "mean_born_charges_e": {"Hf": 5.1, "O": -2.51, "Ti": 4.63}}, "run_times": ["r²SCAN+rVV10 relaxation, perturbation theory with a field and Allen–Feldman sums in our DFT code (102 atoms): 788 s on 16 vCPUs (AMD EPYC)."]}